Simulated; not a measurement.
{"formula": "OsSi2", "space_group": "Cmce", "property": "band gap under pressure", "method": {"name": "r²SCAN, from cells of slightly less and more volume with the shape and atoms relaxed, at 0 K", "program": "dft", "known_error": "In our tests of r²SCAN on nine mostly stiff crystals without moments, the gap's dE/d ln V was on average 1.0 eV from the measured one and its dE/dP 7 meV per GPa, though a soft crystal's error per GPa can be many times that."}, "notes": ["The slopes leave out spin–orbit coupling, which can change them.", "The remaining notes are on the crystal's structure and ground state.", "In an intermetallic compound, boride, carbide or silicide of a transition metal, the gap in r²SCAN can be too wide as well as too narrow."], "caution": "Some of these results are doubtful; see the notes after them.", "structure": {"cell": {"a": 10.17, "b": 8.108, "c": 8.222}, "sites": [["Os", "8d", 0.2155, 0, 0], ["Os", "8f", 0, 0.189, 0.1828], ["Si", "16g", 0.127, 0.0519, 0.7247], ["Si", "16g", 0.1279, 0.2225, 0.4423]], "relaxed_in": "r²SCAN", "starting_structure": "a calculated one from the Materials Project"}, "values": {"gap_slope_with_pressure_meV_per_GPa": null, "gap_slope_with_log_volume_eV": null, "least_direct_gap_slope_with_log_volume_eV": null, "hydrostatic_bulk_modulus_GPa": 219}, "ground_state": {"method": "r²SCAN", "program": "dft", "energy_above_hull_meV_per_atom": 0, "band_gap_eV": 1.1, "band_gap_with_spin_orbit_eV": 1.08, "magnetic_order": "none"}, "notes_on_the_results": {"notes": ["With 2% less and more volume (steps of 0.02 in ln V), and the shape and atoms relaxed, the pressure changes by +4.59 and −4.18 GPa, which is a bulk modulus of 219 GPa. Each 1% of volume changes a by 0.42%, b by 0.26% and c by 0.32%.", "The r²SCAN gap changes by +40 meV when squeezed and by −169 meV when stretched. Those make no single slope. The squeezed side alone gives a dE/d ln V of −2.01 eV and the stretched side −8.46, and neither counts as a result.", "The least direct gap changes by +20 meV when squeezed and by −116 meV when stretched. Those make no single slope. The squeezed side alone gives a dE/d ln V of −1.02 eV and the stretched side −5.79, and neither counts as a result."]}, "run_times": {"this_property": ["r²SCAN relaxation in a fixed cell, 6 runs (24 atoms, 128 k-points): from 13 s (1 step) to 26 s (5 steps) on 16 vCPUs (AMD EPYC), summing to 1.9 min.", "r²SCAN single point with band energies, 3 runs (24 atoms, bands at 38 k-points): from 8 s (32 k-points) to 12 s (60 k-points) on 16 vCPUs (AMD EPYC), summing to 30 s.", "Together these used 38 vCPU-minutes."]}}